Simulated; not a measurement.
{"formula": "Ba2NiUO6", "space_group": "Fm-3m", "property": "electric field gradients and quadrupole couplings", "method": {"name": "r²SCAN+U (U = 2.4 eV on Ni and 1 eV on uranium)", "program": "dft", "known_error": "In our tests on 74 crystals, none a known magnet or with a U, 83 quadrupole couplings lay typically 10% from the measured ones, but small ones can be far off, and in four salts with nearly degenerate d orbitals Fe's Mössbauer splittings were mostly 1.6 to 3 times too large."}, "notes": ["The gradients are for atoms at rest. Vzz is the tensor's principal value of largest size. A coupling is the size of eQVzz/h, for the isotope's tabulated quadrupole moment Q (Stone, IAEA, INDC(NDS)-0833, 2021).", "Spin–orbit coupling is left out, which can move the gradients at and beside U. In our tests it moved some heavy elements' by next to nothing, and Bi's in Bi₂Se₃ by over half.", "The gradients are those of the magnetic state, whose order, uneven filling of the orbitals or slight distortion can give a site a gradient or an asymmetry that the structure's symmetry forbids. Where it makes a site's atoms differ, the largest is given. An NQR line leaves out the hyperfine field of that order, which would split it.", "The remaining notes are on the crystal's structure and ground state.", "In our tests on oxides of divalent Mn or Ni, the gap in r²SCAN with a U was mostly too narrow, by up to 1.8 eV.", "With spin–orbit coupling a gap in r²SCAN+U is usually too narrow, so it needn't be nearer the real one than the gap without.", "r²SCAN+U can choose the wrong magnetic order, or give one to a crystal that really has none."], "caution": "The crystal's structure or ground state is in some doubt; see the notes after the results.", "values": {"sites": {"Ba": {"Vzz_1e21_V_per_m2": 0.0}, "Ni": {"Vzz_1e21_V_per_m2": 0.0}, "U": {"Vzz_1e21_V_per_m2": 0.0}, "O": {"Vzz_1e21_V_per_m2": 2.79, "asymmetry": 0.0, "Vzz_axis": "along ⟨100⟩ (along its bonds to Ni and U)", "isotope": "17O", "quadrupole_coupling_size_MHz": 1.73, "highest_NQR_line_MHz": 0.518}}}, "structure": {"cell": {"a": 8.353}, "sites": [["Ba", "8c", 0.25, 0.25, 0.25], ["Ni", "4a", 0, 0, 0], ["U", "4b", 0.5, 0.5, 0.5], ["O", "24e", 0.2508, 0, 0]], "relaxed_in": "r²SCAN+U (U = 2.4 eV on Ni and 1 eV on uranium)", "starting_structure": "a calculated one from the Materials Project"}, "ground_state": {"method": "r²SCAN+U", "program": "dft", "energy_above_hull_meV_per_atom": 0, "magnetic_order": "ferromagnetic", "kind_of_order_is_decided_in_this_method": false}, "notes_on_the_results": {"notes": ["Among the atoms of O, Vzz lies along 3 different directions.", "By Löwdin's projections, O's p orbital along the axis of Vzz holds 1.57 electrons, and the two across it 1.65 each on average. These counts move charge from anions to cations, so they compare only between sites with like neighbours, and to about 0.03 electron. In our tests an imbalance of under 0.2 electron followed the gradient poorly.", "The remaining notes are on the crystal's structure and ground state.", "The magnetic order is undecided, since the lowest states are too close to rank with confidence."]}, "run_times": {"this_property": ["r²SCAN+U single point with electric field gradients (10 atoms, 432 k-points, spin-polarised): 21 s on 4 vCPUs (AMD EPYC).", "r²SCAN+U single point (10 atoms, 432 k-points, spin-polarised): 20 s on 4 vCPUs (AMD EPYC).", "Together these used 2.7 vCPU-minutes."]}}